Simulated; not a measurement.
{"formula": "ZnCr2S4", "space_group": "Fd-3m", "property": "the electronic and static permittivities, Born charges and optical vibrations at Γ", "method": {"name": "the dielectric response, starting from the crystal as relaxed in r²SCANh", "program": "our DFT code", "run_in": "r²SCAN, with HSE06's ε∞", "as_run": ["A magnet's response isn't set up here in r²SCANh, so the crystal was relaxed again in r²SCAN. Its cell is then the same size, and its gap on the k-mesh is 0.94 eV."], "in_general": "Perturbation theory gives the electronic permittivity and, except in most magnets, the Born charges. Where it can't take the ground state's functional, another stands in. Harmonic vibrations give the ions' part. Against measurements, r²SCAN's electronic permittivity was typically 5% off (HSE06's 2%), at worst 31% high or 66% low, and the top frequency 3%. Across 120 crystals, r²SCAN's static permittivity was typically 4% off below 20, and 21% above. Our DFT code gives the electrons' response and force constants. A repeat uses VASP. Our own scripts take slopes where runs give only forces or Berry phases, impose symmetry and sum rules, find the modes, and apply Gonze and Lee's formulas.", "caveats": ["Our DFT code calculated the vibrations at Γ and the Born charges in r²SCAN, from the forces and the Berry phases with atoms moved, for the relaxed crystal, in its magnetic order. Perturbation theory here doesn't take that functional with spin, so the electronic permittivity is HSE06's, on the same structure. In our tests HSE06's electronic permittivity was 5% below the measured one in MnO, and 7 to 25% below PBEsol+U's in four oxides."]}, "notes": ["Our DFT code calculated the vibrations at Γ and the Born charges in r²SCAN, from the forces and the Berry phases with atoms moved, for the relaxed crystal, in its magnetic order. Perturbation theory here doesn't take that functional with spin, so the electronic permittivity is HSE06's, on the same structure. In our tests HSE06's electronic permittivity was 5% below the measured one in MnO, and 7 to 25% below PBEsol+U's in four oxides."], "values": {"electronic_permittivity": "7.42 (in HSE06, on the structure from r²SCAN)", "static_permittivity": 10.2, "refractive_index": "2.724 (in HSE06, on the structure from r²SCAN)", "birefringence": "0 (in HSE06, on the structure from r²SCAN)", "lowest_optical_vibration_at_Γ_in_cm⁻¹": "130 (in r²SCAN)", "highest_vibration_at_Γ_without_the_longitudinal_shift_in_cm⁻¹": "386 (in r²SCAN)", "highest_vibration_at_Γ_with_the_longitudinal_shift_in_cm⁻¹": 394}, "structure": {"origin_choice": 2, "cell": {"a": 10.004}, "sites": [["Zn", "8a", 0.125, 0.125, 0.125], ["Cr", "16d", 0.5, 0.5, 0.5], ["S", "32e", 0.2596, 0.2596, 0.2596]], "relaxed_in": "r²SCANh", "starting_structure": "a measured one from the Crystallography Open Database"}, "notes_on_the_results": {"notes": ["A magnet's response isn't set up here in r²SCANh, so the crystal was relaxed again in r²SCAN. Its cell is then the same size, and its gap on the k-mesh is 0.94 eV.", "Electronic permittivity ε∞, with the ions held: 7.42. Well below the gap and above the vibrations, the mean gives a refractive index of 2.724.", "Born charges in e, as means over directions: Zn +2.23, Cr +2.28 (principal values +1.68, +1.68 and +3.48), S −1.70.", "Static permittivity, with the ions free and the cell held: 10.2. Of the 2.76 that the ions add to the mean, 1.62 comes from the vibration at 329 cm⁻¹ (kinetic energy 53% Cr and 47% S), 0.47 from that at 370 cm⁻¹ (60% S and 38% Cr) and 0.46 from that at 130 cm⁻¹ (54% Zn, 24% Cr and 22% S). The polar vibrations' mean frequency, weighted by what each adds and taken over inverse squares, is 237 cm⁻¹.", "Optical vibrations at Γ, without the longitudinal shift, in cm⁻¹: 130* (×3), 132 (×3), 140 (×3), 212 (×2), 245 (×3), 253* (×3), 257 (×2), 291 (×3), 306 (×3), 310 (×2), 310, 329* (×3), 344 (×3), 370* (×3), 378, 386. Those marked * are infrared-active. The lowest one's kinetic energy is 54% Zn, 24% Cr and 22% S, and the highest one's 100% S. With the field that a long polar wave brings, the highest frequency in any direction is 394 cm⁻¹, and that vibration's kinetic energy is 58% S and 38% Cr.", "For comparison, the crystal was relaxed again and calculated wholly in PBEsol, with a U of 2.8 eV on Cr. Its volume there is 1.5% smaller. That gives a mean electronic permittivity of 9.45 and a static one of 11.5, with the lowest vibration at 126 cm⁻¹."]}, "run_times": {"this_calculation": ["Our DFT code, r²SCAN relaxation (14 atoms, 4×4×4 k-mesh, spin-polarised, 2 steps): 7 s on 4 vCPUs (AMD EPYC).", "Our DFT code, r²SCAN finite-difference Γ-point phonons with their ground state (14 atoms, 5×5×5 k-mesh, spin-polarised): 97 s on 16 vCPUs (Intel Xeon).", "Our DFT code, r²SCAN single point with Berry-phase polarisation (14 atoms, 6×6×6 k-mesh, spin-polarised): 54 s on 4 vCPUs (AMD EPYC).", "Our DFT code, r²SCAN single point with Berry-phase polarisation, 4 runs (14 atoms, 6×6×6 k-mesh, spin-polarised): 46 to 76 s each on 16 vCPUs (AMD EPYC), summing to 4.0 min.", "Our DFT code, HSE06 single point (14 atoms, 3×3×3 k-mesh, spin-polarised): 16 s on 16 vCPUs (Intel Xeon).", "Our DFT code, HSE06 DFPT permittivity and Born charges with their ground state (14 atoms, 3×3×3 k-mesh, 6×6×6 k-mesh for the field's response in a reduced basis, 2×2×2 k-mesh for the exact exchange in that response, spin-polarised): 4.7 min on 32 vCPUs (AMD EPYC).", "Our DFT code, PBEsol+U single point, 2 runs (14 atoms, spin-polarised): 6 s (4×4×4 k-mesh) and 10 s (6×6×6 k-mesh) on 4 vCPUs (AMD EPYC).", "Our DFT code, PBEsol+U relaxation (14 atoms, 4×4×4 k-mesh, spin-polarised, 5 steps): 12 s on 4 vCPUs (AMD EPYC).", "Our DFT code, PBEsol+U single point with band energies, 2 runs (14 atoms, 6×6×6 k-mesh, spin-polarised): 8 s (bands at 2 k-points) and 12 s (bands at 20 k-points) on 4 vCPUs (AMD EPYC).", "Our DFT code, PBEsol+U DFPT Γ-point phonons, permittivity and Born charges with their ground state (14 atoms, 5×5×5 k-mesh, 8×8×8 k-mesh for the field's response in a reduced basis, spin-polarised): 2.6 min on 16 vCPUs (AMD EPYC).", "Together these used 4.9 vCPU-hours."]}}